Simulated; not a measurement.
{"formula": "Cr3Si", "space_group": "Pm-3n", "property": "formation and cohesive energy", "units": {"formation energy": "eV per atom", "cohesive energy": "eV per atom"}, "notes": ["The measured volume is a single paper's, mostly at room temperature, and other papers' can differ from it by 1 or 2%.", "These energies are for 0 K, without zero-point motion, and without spin–orbit coupling unless their method names it.", "The starting structure is a measured one from the Crystallography Open Database, with 8 atoms in the primitive cell.", "Each ground state has the lowest of a few collinear magnetic orders, which needn't be the real crystal's.", "A method without structure_from relaxed the crystal itself. Its time sums all of its runs on this crystal, with any search of magnetic orders. A method with structure_from starts from that ground state, whose runs its time leaves out, and so does one with relaxed_again_from, which then relaxes the crystal by its own method. Runs on elements and free atoms, which many crystals share, are mostly left out too. Machines differ, so like runs' times can differ severalfold. K-points are counted before symmetry."], "calculated": {"learned potentials": [{"method": "MACE-MPA-0 (a learned potential that was trained on PBE), at its own relaxed structure and not DFT's", "program": "UPET 0.3.1; MACE 0.3.16; ASE 3.30", "values": {"formation energy": -0.328}, "vCPU_hours": 0.21, "longest_run": "The learned potentials MACE-MPA-0, PET-MAD, PET-OMat and PET-OMATPES, relaxation in each (16 atoms): 30 s on 4 vCPUs (AMD EPYC)", "time_is_shared_with": ["PET-OMATPES", "PET-OMat"]}, {"method": "PET-OMat (a learned potential that was trained on PBE), at its own relaxed structure and not DFT's", "program": "UPET 0.3.1; MACE 0.3.16; ASE 3.30", "values": {"formation energy": -0.337}, "vCPU_hours": 0.21, "longest_run": "The learned potentials MACE-MPA-0, PET-MAD, PET-OMat and PET-OMATPES, relaxation in each (16 atoms): 30 s on 4 vCPUs (AMD EPYC)", "time_is_shared_with": ["PET-OMATPES", "MACE-MPA-0"]}, {"method": "PET-OMATPES (a learned potential that was trained on r²SCAN), at its own relaxed structure and not DFT's", "program": "UPET 0.3.1; MACE 0.3.16; ASE 3.30", "notes": ["In our tests against r²SCAN, PET-OMATPES's formation energies were typically 0.2 eV too low for each Cr (with a scatter of 0.15)."], "values": {"formation energy": -0.336}, "vCPU_hours": 0.21, "longest_run": "The learned potentials MACE-MPA-0, PET-MAD, PET-OMat and PET-OMATPES, relaxation in each (16 atoms): 30 s on 4 vCPUs (AMD EPYC)", "time_is_shared_with": ["PET-OMat", "MACE-MPA-0"]}], "the local density approximation": [{"method": "LDA", "program": "our DFT code", "notes": ["Its PAW files were made for PBE, and in tests two programs' LDA formation energies typically differed by 0.01 eV per atom, and by 0.02 in oxides."], "values": {"formation energy": -0.405}, "volume_above_measured_percent": -8.2, "magnetic_order": "none", "vCPU_hours": 1.0, "longest_run": "Our DFT code, LDA single point (16 atoms, 250 k-points, spin-polarised, light settings): 2.6 min on 4 vCPUs (Intel Xeon)"}], "GGAs": [{"method": "AM05", "program": "VASP 6.6.1", "values": {"formation energy": -0.432}, "volume_above_measured_percent": -6.0, "magnetic_order": "none"}, {"method": "BLYP", "program": "our DFT code", "values": {"formation energy": -0.173}, "volume_above_measured_percent": 0.6, "magnetic_order": "none", "vCPU_hours": 1.4, "longest_run": "Our DFT code, BLYP single point (16 atoms, 250 k-points, spin-polarised, light settings): 3.0 min on 4 vCPUs (Intel Xeon)"}, {"method": "PBE", "program": "VASP 6.6.1", "values": {"formation energy": -0.34}, "volume_above_measured_percent": -2.7, "magnetic_order": "none"}, {"method": "PBE", "program": "our DFT code", "values": {"formation energy": -0.339}, "volume_above_measured_percent": -2.8, "magnetic_order": "none", "vCPU_hours": 0.84, "longest_run": "Our DFT code, PBE single point (16 atoms, 250 k-points, spin-polarised, light settings): 2.4 min on 4 vCPUs (Intel Xeon)"}, {"method": "PBEsol", "program": "our DFT code", "values": {"formation energy": -0.398}, "volume_above_measured_percent": -5.8, "magnetic_order": "none", "vCPU_hours": 1.1, "longest_run": "Our DFT code, PBEsol single point (16 atoms, 250 k-points, spin-polarised, light settings): 3.0 min on 4 vCPUs (Intel Xeon)"}, {"method": "PBEsol", "program": "VASP 6.6.1", "values": {"formation energy": -0.401}, "volume_above_measured_percent": -5.7, "magnetic_order": "none"}, {"method": "revPBE", "program": "our DFT code", "values": {"formation energy": -0.316}, "volume_above_measured_percent": -1.4, "magnetic_order": "none", "vCPU_hours": 1.6, "longest_run": "Our DFT code, revPBE single point (16 atoms, 250 k-points, spin-polarised, light settings): 3.1 min on 4 vCPUs (Intel Xeon)"}, {"method": "RPBE", "program": "our DFT code", "values": {"formation energy": -0.305}, "volume_above_measured_percent": -0.9, "magnetic_order": "none", "vCPU_hours": 1.4, "longest_run": "Our DFT code, RPBE single point (16 atoms, 250 k-points, spin-polarised, light settings): 2.7 min on 4 vCPUs (Intel Xeon)"}], "GGAs with dispersion forces": [{"method": "BEEF-vdW", "program": "VASP 6.6.1", "values": {"formation energy": -0.317}, "volume_above_measured_percent": -2.6, "magnetic_order": "none"}, {"method": "optB86b-vdW", "program": "VASP 6.6.1", "values": {"formation energy": -0.336}, "volume_above_measured_percent": -4.2, "magnetic_order": "none"}, {"method": "optB88-vdW", "program": "VASP 6.6.1", "values": {"formation energy": -0.272}, "volume_above_measured_percent": -3.0, "magnetic_order": "none"}, {"method": "PBE+D3", "program": "our DFT code", "values": {"formation energy": -0.408}, "volume_above_measured_percent": -5.6, "magnetic_order": "none", "vCPU_hours": 1.1, "longest_run": "Our DFT code, PBE+D3 single point (16 atoms, 250 k-points, spin-polarised, light settings): 3.2 min on 4 vCPUs (Intel Xeon)"}, {"method": "rev-vdW-DF2", "program": "VASP 6.6.1", "values": {"formation energy": -0.334}, "volume_above_measured_percent": -4.1, "magnetic_order": "none"}, {"method": "revPBE+D3", "program": "our DFT code", "values": {"formation energy": -0.455}, "volume_above_measured_percent": -7.0, "magnetic_order": "none", "vCPU_hours": 1.0, "longest_run": "Our DFT code, revPBE+D3 single point (16 atoms, 250 k-points, spin-polarised, light settings): 3.2 min on 4 vCPUs (Intel Xeon)"}, {"method": "rVV10", "program": "VASP 6.6.1", "values": {"formation energy": -0.283}, "volume_above_measured_percent": -1.8, "magnetic_order": "none"}, {"method": "vdW-DF-cx", "program": "VASP 6.6.1", "values": {"formation energy": -0.366}, "volume_above_measured_percent": -5.2, "magnetic_order": "none"}, {"method": "vdW-DF2", "program": "VASP 6.6.1", "values": {"formation energy": -0.138}, "volume_above_measured_percent": 1.9, "magnetic_order": "none"}, {"method": "vdW-DF3-opt2", "program": "VASP 6.6.1", "values": {"formation energy": -0.339}, "volume_above_measured_percent": -4.4, "magnetic_order": "none"}, {"method": "BEEF-vdW, with its ensemble's spread", "program": "VASP 6.6.1", "relaxed_again_from": "r²SCAN", "uncertainty_of_the_calculation": {"formation energy": 0.14}, "values": {"formation energy": -0.317}}], "meta-GGAs": [{"method": "LAK", "program": "VASP 6.6.1", "values": {"formation energy": -0.007}, "volume_above_measured_percent": 7.8, "magnetic_order": "antiferromagnetic"}, {"method": "MS2", "program": "VASP 6.6.1", "values": {"formation energy": -0.135}, "volume_above_measured_percent": -5.1, "magnetic_order": "none"}, {"method": "OFR2", "program": "VASP 6.6.1", "notes": ["In our tests this functional took one or more elements, which it isn't run on, to energies that seem too low by over 0.1 eV per atom. A compound could do the same."], "values": {"formation energy": -0.293}, "volume_above_measured_percent": -5.5, "magnetic_order": "none"}, {"method": "revTPSS", "program": "VASP 6.6.1", "notes": ["In our tests this functional took one or more elements, which it isn't run on, to energies that seem too low by over 0.1 eV per atom. A compound could do the same."], "values": {"formation energy": -0.388}, "volume_above_measured_percent": -5.3, "magnetic_order": "none"}, {"method": "r²SCAN", "program": "our DFT code", "values": {"formation energy": -0.161, "cohesive energy": 3.94}, "volume_above_measured_percent": -3.0, "magnetic_order": "antiferromagnetic", "vCPU_hours": 3.6, "longest_run": "Our DFT code, r²SCAN single point (16 atoms, 250 k-points, spin-polarised, light settings): 3.4 min on 4 vCPUs (Intel Xeon)"}, {"method": "r²SCAN", "program": "VASP 6.6.1", "values": {"formation energy": -0.161, "cohesive energy": 3.93}, "volume_above_measured_percent": -3.1, "magnetic_order": "antiferromagnetic"}, {"method": "r²SCAN", "program": "ABINIT 10.8.3", "values": {"formation energy": -0.162}, "volume_above_measured_percent": -3.2, "magnetic_order": "antiferromagnetic"}, {"method": "r²SCAN+D3", "program": "our DFT code", "values": {"formation energy": -0.209}, "volume_above_measured_percent": -5.2, "magnetic_order": "antiferromagnetic, undecided", "vCPU_hours": 4.5, "longest_run": "Our DFT code, r²SCAN+D3 relaxation (8 atoms, 500 k-points, spin-polarised, 10 steps): 3.5 min on 16 vCPUs (Intel Xeon)"}, {"method": "r²SCAN+D4", "program": "our DFT code", "values": {"formation energy": -0.194}, "volume_above_measured_percent": -4.4, "magnetic_order": "antiferromagnetic", "vCPU_hours": 4.7, "longest_run": "Our DFT code, r²SCAN+D4 single point (8 atoms, 1,024 k-points, spin-polarised): 6.1 min on 4 vCPUs (Intel Xeon)"}, {"method": "r²SCAN+rVV10", "program": "our DFT code", "values": {"formation energy": -0.183, "cohesive energy": 4.2}, "volume_above_measured_percent": -4.2, "magnetic_order": "antiferromagnetic", "vCPU_hours": 4.1, "longest_run": "Our DFT code, r²SCAN+rVV10 relaxation (8 atoms, 500 k-points, spin-polarised, 11 steps): 2.8 min on 16 vCPUs (AMD EPYC)"}, {"method": "SCAN", "program": "VASP 6.6.1", "values": {"formation energy": -0.14}, "volume_above_measured_percent": -4.7, "magnetic_order": "antiferromagnetic"}], "hybrid functionals": [{"method": "B3LYP", "program": "our DFT code", "values": {"formation energy": 0.05}, "volume_above_measured_percent": 25.3, "magnetic_order": "antiferromagnetic", "vCPU_hours": 18, "longest_run": "Our DFT code, B3LYP relaxation (8 atoms, 128 k-points, spin-polarised, 10 steps): 24 min on 16 vCPUs (Intel Xeon)"}, {"method": "HSE06", "program": "our DFT code", "values": {"formation energy": -0.05}, "volume_above_measured_percent": 23.3, "magnetic_order": "antiferromagnetic", "vCPU_hours": 16, "longest_run": "Our DFT code, HSE06 relaxation (8 atoms, 128 k-points, spin-polarised, 12 steps): 12 min on 16 vCPUs (AMD EPYC)"}, {"method": "HSE06+D3", "program": "our DFT code", "values": {"formation energy": -0.077}, "volume_above_measured_percent": 16.4, "magnetic_order": "antiferromagnetic", "vCPU_hours": 16, "longest_run": "Our DFT code, HSE06+D3 relaxation (8 atoms, 128 k-points, spin-polarised, 11 steps): 26 min on 16 vCPUs (Intel Xeon)"}, {"method": "HSEsol", "program": "our DFT code", "values": {"formation energy": -0.06}, "volume_above_measured_percent": 18.3, "magnetic_order": "antiferromagnetic", "vCPU_hours": 13, "longest_run": "Our DFT code, HSEsol relaxation (8 atoms, 128 k-points, spin-polarised, 11 steps): 21 min on 16 vCPUs (Intel Xeon)"}, {"method": "PBE0", "program": "our DFT code", "values": {"formation energy": -0.049}, "volume_above_measured_percent": 23.0, "magnetic_order": "antiferromagnetic", "vCPU_hours": 13, "longest_run": "Our DFT code, PBE0 relaxation (8 atoms, 128 k-points, spin-polarised, 11 steps): 10 min on 16 vCPUs (AMD EPYC)"}, {"method": "r²SCAN0", "program": "our DFT code", "values": {"formation energy": -0.054}, "volume_above_measured_percent": 25.4, "magnetic_order": "antiferromagnetic", "vCPU_hours": 12, "longest_run": "Our DFT code, r²SCAN0 relaxation (8 atoms, 128 k-points, spin-polarised, 8 steps): 15 min on 16 vCPUs (Intel Xeon)"}, {"method": "r²SCANh", "program": "our DFT code", "values": {"formation energy": -0.04}, "volume_above_measured_percent": 19.8, "magnetic_order": "antiferromagnetic", "vCPU_hours": 11, "longest_run": "Our DFT code, r²SCANh relaxation (8 atoms, 128 k-points, spin-polarised, 17 steps): 17 min on 16 vCPUs (AMD EPYC)"}]}, "without_a_value": [{"methods": ["PBE+U in our DFT code"], "why": "Our set-up doesn't run it: PBE+U's Hubbard U and elements' energies were fitted to oxides, and don't hold in an alloy."}, {"methods": ["r²SCAN-L in VASP"], "why": "It gave no result. The electrons settled in another state when the bands were calculated."}, {"methods": ["AFQMC on cohesion, on r²SCAN in our DFT code"], "why": "Our set-up doesn't run it: As it's set up here, AFQMC walks closed shells at one k-point, so it takes only an insulator without moments, and this crystal isn't one."}, {"methods": ["diffusion Monte Carlo on cohesion, on r²SCAN in our DFT code"], "why": "Our set-up doesn't run it: As it's set up here, diffusion Monte Carlo takes only an insulator without moments, and this crystal isn't one."}, {"methods": ["the RPA on formation and cohesion, on r²SCAN in our DFT code"], "why": "It ran, and gave no value of this that we count. Its report says: This result is too unsure to count as a result, since Cr₃Si's electrons didn't settle in the same state in all of its runs."}], "notes_on_the_results": {"notes_on_several_methods": [{"methods": ["B3LYP", "HSE06", "HSE06+D3", "HSEsol", "PBE0", "r²SCAN0", "r²SCANh"], "note": "Its relaxed structure has space group R-3c."}]}}